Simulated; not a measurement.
{"formula": "NiSe2", "space_group": "Pa-3", "property": "sound speeds, the Debye temperature, and rough estimates of the thermal conductivity", "method": {"name": "Christoffel's equation for sound, starting from the crystal as relaxed in r²SCAN+rVV10", "program": "dft", "run_in": "r²SCAN+rVV10", "by_quantity": ["Debye temperature, longitudinal speed of sound, transverse speed of sound: r²SCAN+rVV10, from the elastic constants"], "in_general": "The elastic constants, from strained cells in the ground state's own method, give the speeds and the Debye temperature. Cahill's model gives the conductivity of a glass, and Slack's formula a rough one for the crystal, with no scattering calculated and the anharmonicity guessed from Poisson's ratio. In our test on 51 measured crystals, with r²SCAN's elastic constants, Slack's was typically off by a factor of 2.6, either way. The ground state's own program gives the stresses. Our own scripts fit the elastic constants to them, and apply the published formulas.", "caveats": ["The ground state's runs didn't search the filling of the open d or f shell, so a state of lower energy, perhaps with a gap, may have been missed."]}, "values": {"longitudinal_sound_speed_of_a_polycrystal_in_km/s": 4.79, "shear_sound_speed_of_a_polycrystal_in_km/s": 2.95, "Debye_mean_of_the_sound_speeds_in_km/s": 3.25, "highest_sound_speed_in_any_direction_in_km/s": 4.86, "lowest_sound_speed_in_any_direction_in_km/s": 2.89, "acoustic_impedance_of_a_polycrystal_in_MRayl": 32.0, "Debye_temperature_from_the_elastic_constants_in_K": 370, "least_lattice_thermal_conductivity_at_300_K_by_Cahill's_model_in_W/(m_K)": 0.8, "lattice_thermal_conductivity_at_300_K_by_Slack's_formula_in_W/(m_K)": null}, "structure": {"cell": {"a": 5.992}, "sites": [["Ni", "4a", 0, 0, 0], ["Se", "8c", 0.3848, 0.3848, 0.3848]], "relaxed_in": "r²SCAN+rVV10", "starting_structure": "a measured one from the Crystallography Open Database"}, "notes_on_the_results": {"notes": ["Sound, from the elastic constants by the DFT code's r²SCAN+rVV10: in a polycrystal 4.79 km/s lengthwise and 2.95 in shear, from a bulk modulus of 75.8 GPa, a shear modulus of 58.2 GPa and a density of 6.69 g/cm³. Its acoustic impedance is 32.0 MRayl.", "The three waves' speeds in km/s are 4.86, 2.89 and 2.89 along a. Over all directions they range from 2.89 to 4.86.", "Debye temperature: 370 K, from a mean speed of 3.25 km/s, which is over the single crystal's directions and weights the slowest waves most.", "Cahill's model gives 0.80 W/(m K) at 300 K for the conductivity that its lattice would have as a glass, which is roughly the least that it could have.", "In r²SCAN+rVV10 it is a metal, whose electrons carry and scatter heat, so Slack's estimate is left out."]}, "run_times": {"this_calculation": ["r²SCAN+rVV10 relaxation in a fixed cell for the elastic constants, 7 runs (12 atoms, 1,210 k-points, spin-polarised): from 6.4 min to 22 min (both of those: 4 steps) on 16 vCPUs, summing to 81 min."]}}